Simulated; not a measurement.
{"formula": "Ti2Nb4Al3C3", "space_group": "C2/c", "property": "plasma frequency and Fermi velocity", "method": {"name": "r²SCAN", "program": "The DFT code and BoltzTraP2 26.3.1", "known_error": "In our tests on 28 metals, its plasma frequencies missed the measured ones by 13% in the median and were mostly too high, most of all in the magnets Fe and FeSn, at 1.7 and 2.6 times the measured."}, "notes": ["BoltzTraP2 interpolated the bands from 10096 irreducible k-points. The sums over the Fermi surface are at 300 K, without spin–orbit coupling. The plasma frequency is Drude's, unscreened. All electrons are taken to have one mean free path λ, which isn't calculated. Correlations that make electrons heavier are left out."], "values": {"plasma_frequency_eV": 3.56, "rms_fermi_velocity_1e5_m_per_s": 4.52, "resistivity_times_mean_free_path_1e-16_ohm_m2": 18.9, "lowest_plasma_frequency_eV": 2.36, "highest_plasma_frequency_eV": 4.03, "resistivity_times_mean_free_path_along_best_axis_1e-16_ohm_m2": 15.4, "resistivity_times_mean_free_path_along_worst_axis_1e-16_ohm_m2": 34.7}, "structure": {"cell": {"a": 9.242, "b": 5.337, "c": 14.235, "beta": 102.5}, "sites": [["Ti", "8f", 0.0544, 0.0829, 0.9138], ["Nb", "8f", 0.1128, 0.4159, 0.0887], ["Nb", "8f", 0.2209, 0.4171, 0.4112], ["Al", "4e", 0, 0.5925, 0.25], ["Al", "8f", 0.1622, 0.0788, 0.2502], ["C", "4c", 0.25, 0.25, 0], ["C", "8f", 0.0824, 0.2471, 0.5]], "relaxed_in": "r²SCAN", "starting_structure": "a calculated one from the Open Quantum Materials Database"}, "ground_state": {"method": "r²SCAN", "program": "dft", "energy_above_hull_meV_per_atom": 6, "magnetic_order": "none"}, "notes_on_the_results": {"notes": ["The plasma frequency is 4.03 eV along b, 4.02 along a and 2.36 normal to the ab plane, with a root mean square of 3.56. On their own k-mesh, these sums have 0.34 states per eV and atom at the Fermi level.", "The resistivity times λ is 15.4 × 10⁻¹⁶ Ω m² along b, 15.5 along a and 34.7 normal to the ab plane, with a harmonic mean of 18.9."]}, "run_times": {"this_property": ["r²SCAN single point with band energies, 24 runs (24 atoms, 144 k-points): from 17 s (bands at 64 k-points) to 80 s (bands at 1,010 k-points) on 16 vCPUs (AMD EPYC), summing to 24 min.", "BoltzTraP2, band interpolation and Boltzmann transport, 4 runs (24 atoms): from 4 s (8 bands, 64 irreducible k-points) to 11 s (9 bands, 1,214 irreducible k-points) on 4 vCPUs (AMD EPYC), summing to 27 s.", "BoltzTraP2, band interpolation and Boltzmann transport, 2 runs (24 atoms, 9 bands): 54 s (3,589 irreducible k-points) and 5.0 min (10,096 irreducible k-points) on 32 vCPUs.", "Together these used 9.5 vCPU-hours."]}}